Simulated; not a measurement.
{"formula": "K3Sr2PuO6", "space_group": "C2/m", "property": "orbital make-up of the electronic states", "method": {"name": "r²SCAN+U (U = 1 eV on Pu), with Löwdin's projections of the states", "program": "dft", "known_error": "We haven't tested it with a U on an f shell, and without a U another choice of orbitals often changes a share by 10 to 60% of itself, and typically moves a centre by 0.1 eV, or by 0.3 for an early metal's d and 0.7 for a metal's p."}, "notes": ["The DFT code projects the states on free atoms' orbitals, made orthogonal by Löwdin's method, and our own script averages over energy, so counts and shares are approximate.", "A shell's centre is the mean energy of the middle 80% of its filled states, over all its element's atoms, and its marks are the means around their 10% and 90% points. Its count includes its share of the bonds, so a formally empty shell has one too.", "What a shell has below the lowest energy that is counted, as in the 2s bands of N, O and F, is left out, so its count can be short.", "Energies are from the valence-band top, and states are counted down to −12 eV, or −17 for K 3p. A shell may have gaps between its marks, so its centre is a mean and needn't be a level. Weight in a distant band can pull a mark far out, and the centre too.", "The U lowers the filled states of the shell that it acts on and raises the empty ones, so these figures depend on its size.", "In reality the 5f states of Pu are much changed by spin–orbit coupling and by correlation, which are left out, so their figures are only a rough guide.", "The shares of the highest filled and the lowest empty state are means over any states that are degenerate with them. Those within 0.3 eV can differ, since a flatter band nearby can outweigh that state.", "The rest of the states lies in shells that aren't named, such as most elements' outer s, or in no orbital, as between the atoms. Most metals' empty p shells aren't projected on, so their neighbours' counts and shares take in part of that weight.", "The empty d shell of Sr is projected on for the shares, and not for the counts.", "The d shells of Sr and Pu are wide enough to take in part of the neighbours' states, so their weight in the filled states can be too high.", "The remaining notes are on the crystal's structure and ground state.", "r²SCAN+U can choose the wrong magnetic order, or give one to a crystal that really has none."], "caution": "The crystal's structure or ground state is in some doubt; see the notes after the results.", "structure": {"cell": {"a": 6.264, "b": 10.842, "c": 6.526, "beta": 108.82}, "sites": [["K", "2a", 0, 0, 0], ["K", "4g", 0, 0.3329, 0], ["Sr", "4h", 0, 0.1667, 0.5], ["Pu", "2d", 0, 0.5, 0.5], ["O", "4i", 0.2745, 0, 0.6923], ["O", "8j", 0.2104, 0.3545, 0.6942]], "relaxed_in": "r²SCAN+U (U = 1 eV on Pu)", "starting_structure": "a calculated one from the Alexandria database"}, "values": {"filled_shells": {"K 3p": {"electrons_per_atom": 6.0, "centre_eV": -12.95, "lower_mark_eV": -13.2, "upper_mark_eV": -12.8}, "Pu 6d": {"electrons_per_atom": 1.6, "centre_eV": -2.59, "lower_mark_eV": -2.9, "upper_mark_eV": -2.1}, "Pu 5f": {"electrons_per_atom": 4.6, "centre_eV": -1.48, "lower_mark_eV": -2.4, "upper_mark_eV": -0.1}, "O 2p": {"electrons_per_atom": 5.0, "centre_eV": -1.73, "lower_mark_eV": -2.7, "upper_mark_eV": -0.8}}, "shares_within_0.3_eV_of_the_valence_band_top_percent": {"O 2p": 51, "Pu 5f": 44, "Sr 4d": 2, "the rest": 4}, "shares_within_0.3_eV_of_the_conduction_band_bottom_percent": {"Pu 5f": 92, "O 2p": 4, "Sr 4d": 1, "the rest": 2}, "shares_of_the_highest_filled_state_percent": {"O 2p": 58, "Pu 5f": 38, "Sr 4d": 1, "the rest": 3}, "shares_of_the_lowest_empty_state_percent": {"Pu 5f": 97, "Sr 4d": 1, "O 2p": 1, "the rest": 1}, "other_spins_edge_below_the_valence_band_top_eV": 0.8, "other_spins_edge_above_the_conduction_band_bottom_eV": 0.41, "top_and_bottom_have_opposite_spins": false}, "ground_state": {"method": "r²SCAN+U", "program": "dft", "energy_above_hull_meV_per_atom": 0, "magnetic_order": "ferromagnetic", "kind_of_order_is_decided_in_this_method": false}, "notes_on_the_results": {"notes": ["The highest energy at which K 3p holds most of the states is −12.71 eV, and the next band begins 9.55 eV above that.", "The remaining notes are on the crystal's structure and ground state.", "The ground state's moments on plutonium are the spins alone, without the orbital moments that spin–orbit coupling brings. The real moments on plutonium, and their order, may be quite different, or they may vanish.", "The magnetic order is undecided, since the lowest states are too close to rank with confidence.", "The electrons with a U may settle in several states, and this is the lowest that a search found in this cell."]}, "run_times": {"this_property": ["r²SCAN+U single point with density of states, 2 runs (12 atoms, 100 k-points, 1,089-point k-mesh for the density of states, spin-polarised): 94 s to 1.8 min each on 16 vCPUs (Intel Xeon).", "Of these, the runs added for the analysis of the shells (methods run: r²SCAN+U) used 28 vCPU-minutes.", "Of these, the runs added for the analysis of the band edges (methods run: r²SCAN+U) used 25 vCPU-minutes.", "A calculation may also rest on runs that weren't added for it."]}}